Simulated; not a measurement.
{"formula": "NiScF5", "space_group": "C2/c", "property": "band gap and magnetic moments under pressure", "method": {"name": "r²SCAN+U (U = 2.4 eV on Ni), from cells of slightly less and more volume with the shape and atoms relaxed, at 0 K", "program": "dft", "known_error": "In our tests of r²SCAN on nine mostly stiff crystals without moments, the gap's dE/d ln V was on average 1.0 eV from the measured one and its dE/dP 7 meV per GPa, though a soft crystal's error per GPa can be many times that, and those tests say nothing of a magnet's slopes."}, "notes": ["The remaining notes are on the crystal's structure and ground state.", "In our tests on five chlorides and bromides, the gap in r²SCAN with a U was up to 1.5 eV too narrow. We have tested no fluoride, whose gap may be several eV too narrow.", "r²SCAN+U can choose the wrong magnetic order, or give one to a crystal that really has none."], "caution": "Some of these results are doubtful; see the notes after them.", "values": {"gap_slope_with_pressure_meV_per_GPa": 2.9, "gap_slope_with_log_volume_eV": -0.31, "least_direct_gap_slope_with_log_volume_eV": -0.64, "log_moment_slope_with_log_volume": 0.01, "hydrostatic_bulk_modulus_GPa": 108}, "structure": {"cell": {"a": 8.583, "b": 6.365, "c": 7.179, "beta": 114.25}, "sites": [["Ni", "4a", 0, 0, 0], ["Sc", "4e", 0, 0.4524, 0.25], ["F", "4e", 0, 0.1243, 0.25], ["F", "8f", 0.0123, 0.3158, 0.9576], ["F", "8f", 0.2501, 0.4647, 0.3671]], "relaxed_in": "r²SCAN+U (U = 2.4 eV on Ni)", "starting_structure": "a calculated one from the Alexandria database"}, "ground_state": {"method": "r²SCAN+U", "program": "dft", "energy_above_hull_meV_per_atom": 44, "band_gap_eV": 5.2, "magnetic_order": "antiferromagnetic"}, "notes_on_the_results": {"notes": ["With 2% less and more volume (steps of 0.02 in ln V), and the shape and atoms relaxed, in the same magnetic order, the pressure changes by +2.25 and −2.08 GPa, which is a bulk modulus of 108 GPa. Each 1% of volume changes a by 0.36%, b by 0.29% and c by 0.41%, and the angles too.", "The r²SCAN+U gap changes by +5 meV when squeezed and by −7 meV when stretched, so dE/d ln V is −0.31 eV and dE/dP is 2.9 meV per GPa.", "The least direct gap changes by +11 meV when squeezed and by −14 meV when stretched, so its dE/d ln V is −0.64 eV and its dE/dP is 5.9 meV per GPa.", "The integral of the spin density's size, which is 0.29 μB per atom, changes by −0.02% when squeezed and by +0.02% when stretched, so d ln m/d ln V is 0.01.", "A slope of under 1 eV in the volume is within the method's error, so even its sign is unsure."]}, "run_times": {"this_property": ["r²SCAN+U relaxation in a fixed cell, 7 runs (14 atoms, 245 k-points, spin-polarised): from 36 s to 52 s (both of those: 4 steps) on 16 vCPUs (AMD EPYC), summing to 5.2 min.", "r²SCAN+U single point with band energies, 3 runs (14 atoms, 245 k-points, bands at 71 k-points, spin-polarised): 27 to 30 s each on 16 vCPUs (AMD EPYC), summing to 87 s.", "Together these used 1.8 vCPU-hours."]}}